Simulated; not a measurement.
{"property": "binding of a point defect to a dislocation", "host": "GaSb", "host_structure": "zinc-blende", "dislocation": "90° Shockley partial", "burgers_vector": "1/6⟨112⟩, 2.50 Å long", "line": "⟨110⟩", "glide_plane": "{111}", "core": "Ga core", "form": "glide set, with the double-period reconstruction", "defect": "In in place of Sb", "series": ["Substitutes for Sb, and its vacancy, at the 90° Shockley partial (Ga core; double period) in GaSb, by defect", "In in place of Sb at the dislocations of GaSb, by dislocation"], "definition": "The defect's energy in the perfect crystal less that at its best place found at the core, each over the same cell without it, so that a positive value means attraction. The defect is defined by the atoms added and removed, and may take any shape. The main value has the Fermi level at the middle of each method's own gap, and on each side the charge that HSE06 makes stable there, among those found. The cores' own bands keep their filling. The guest has left its site and is bonded to Sb, as when it changes places with a neighbour, both at the core and in the perfect crystal. No start had the guest and that neighbour far apart, which may be lower still.", "cell": "A periodic cell of 576 atoms, 17.3 Å long along the line, has two straight dislocations of opposite sign, joined by a ribbon of intrinsic stacking fault. Each lies 21 Å from the nearest other, and the cell was strained to cancel its mean stress, except along the line. The two cores are chemically unlike, and can carry opposite charges, which shifts each one's electrostatic potential. One dislocation takes the defect.", "method": "Plane-wave PAW DFT in our DFT code, at 0 K, with no vibrations or spin–orbit coupling. Every run has a cutoff of 330 eV (the middle of its fade, and below the program's default for many elements), with our DFT code's larger frozen core for Sb, and Gaussian smearing of 0.01 eV. r²SCAN relaxed the structures, at its own lattice. The values in HSE06 and a dielectric-dependent r²SCAN hybrid (6.4% exact exchange, which is 1/ε∞ in r²SCAN) are single points on those. Each supercell's energy follows our DFT code's search for lower electronic states, magnetic ones included. The reference is a perfect supercell of 576 atoms with the same length along the line. Forces are under 0.02 eV/Å, at the k-point (¼, ¼, ¼). Charged cells have Kumagai and Oba's correction, with r²SCAN's static permittivity (a mean of 16.8), and the two cells are aligned by the potential at the atoms farthest from the cores. A charge counts only where our own test finds its carriers bound to the defect, and not spread through the cell or along a core. A carrier that only a hybrid's own relaxation would trap is missed.", "search": "At the core the learned potential PET-MAD made 64 relaxations, from unlike sites and from random leaps. At each charge of the main search another learned potential relaxed 44 starts. DFT relaxed 52 structures: the lowest of those and some sites picked for their strain or bonding, and at other charges its own lowest and some with a bond opened, and some in which the guest had changed places with a neighbour, on selected bonds only. The perfect crystal was searched likewise, with 13 in DFT, some from such a change of places.", "known_errors": "This kind of calculation missed its small check against measurements. In Si, r²SCAN binds neutral O 44% and neutral B 90% more strongly than measured, and neutral Au 53% more weakly, though measurements average over sites. A weaker check of sites, mostly against images of nitride alloys, passed with 9 of 10: in eight cases in GaN, AlN and diamond (four from one experiment) r²SCAN puts the solute on the observed side of the core, as its size alone would, and in GaN it picks the dislocation that gathers more Al, but not the one that gathers more Mg. Binding energies in other hosts, and the charge levels, are unchecked. In 15 repeats, a cell with 1.8 times the atoms changed r²SCAN's binding by 0.025 eV (3%) on average, and by up to 0.08 eV (20%) for a charged dopant in GaAs. In 5, a longer line changed it by 0.016 eV (1%) on average. In 29 random cases, two searches from different seeds, one twice as wide and neither with exchanges of atoms, gave main values within 0.05 eV in 25. For a vacancy and an interstitial in SiC they differed by 0.6 and 0.7 eV (19 and 66%). In 6 cases the energy at some charge differed by over 0.1 eV, so the other charges and the levels are less sure. On 67 bindings in 14 semiconductors, r²SCAN in VASP differed by 0.024 eV (2%) on average, and at most by 0.18 eV (43%), for Cu in InP. That leaves out five in which VASP ended in another spin state, and those in which it gave no value. In 58 tests of r²SCAN, PBEsol and RPBE on small cells, these settings gave forces within 0.5% of those at 600 eV with the default cores.", "doubts": ["Some of these results are doubtful; see the notes after them."], "charge": {"at_the_core": 0, "in_the_perfect_crystal": -2}, "binding_energy_eV": {"r²SCAN": 0.61, "HSE06": 0.72, "dielectric-dependent r²SCAN hybrid": 0.59}, "by_charge": {"+2": {"r²SCAN at the core": "5 Ga at 2.68–3.28 Å, 0.0 μB, but not stable while the clean core is neutral, so the core itself may hold these carriers", "r²SCAN in the perfect crystal": "leaves holes in a band"}, "+1": {"r²SCAN at the core": "5 Ga at 2.68–3.28 Å, 1.0 μB, but not stable while the clean core is neutral, so the core itself may hold these carriers", "r²SCAN in the perfect crystal": "4 Ga at 2.58–2.66 Å, 1.0 μB, and metastable, as freeing carriers to a band gains 0.25 eV"}, "0": {"r²SCAN at the core": "3 Sb + 2 Ga at 2.87–3.05 Å, 0.0 μB", "r²SCAN in the perfect crystal": "1 Ga + 3 Sb at 2.70–2.82 Å, 0.0 μB", "binding_eV": {"r²SCAN": 0.8, "HSE06": 1.11}}, "−1": {"r²SCAN at the core": "1 Ga + 3 Sb at 2.71–2.91 Å, 1.0 μB, and metastable, as freeing carriers to a band gains 0.27 eV", "r²SCAN in the perfect crystal": "1 Ga + 3 Sb at 2.67–2.82 Å, 1.0 μB"}, "−2": {"r²SCAN at the core": "1 Ga + 3 Sb at 2.60–2.92 Å, 0.0 μB, and metastable, as freeing carriers to a band gains 0.09 eV", "r²SCAN in the perfect crystal": "1 Ga + 3 Sb at 2.57–2.83 Å, 0.0 μB"}}, "charge_levels": {"about": "Transitions between the charges that count, in eV above the perfect crystal's valence edge, so with no shallow, hydrogen-like ones. HSE06 has only the charges that r²SCAN makes stable, or nearly so, in or near its gap, at the core or in the crystal. The core's are given only within the window in which the clean core stays neutral, as judged by the clean array's bands and by opening a bond to trap two carriers.", "r²SCAN": {"crystal's_gap": 0.42, "in_the_perfect_crystal": {"0/−1": 0.03, "−1/−2": 0.19}, "window": [0.07, 0.37], "at_the_core": "none found", "binding_eV_with_the_Fermi_level_at_the_window's_ends": [0.76, 0.29]}, "HSE06": {"crystal's_gap": 0.78, "in_the_perfect_crystal": {"0/−1": 0.07, "−1/−2": 0.32}, "window": [0.1, 0.68], "at_the_core": "none found", "binding_eV_with_the_Fermi_level_at_the_window's_ends": [1.08, 0.14]}}, "by_place": {"about": "r²SCAN's binding at each unlike place that it relaxed, with the charge 0 there and in the perfect crystal. It leaves out 2 where the defect didn't hold that charge or the other dislocation changed, which may be lower. In the crystal the guest has changed places with a neighbour, so a place where it has kept its site is omitted, unless that is the best. Where the guest has left its site, x and y are its own, and the volume is that site's.", "columns": ["x from the core's middle (Å)", "y", "the clean site's volume (% over the crystal's)", "nearest atoms", "binding (eV)"], "rows": [[2.5, 0.2, 2.7, "3 Sb + 2 Ga at 2.87–3.05 Å", 0.8], [-2.7, 0.2, 2.7, "3 Sb + 2 Ga at 2.84–3.06 Å", 0.75], [0.4, 0.2, 2.7, "2 Ga + 2 Sb at 2.72–2.86 Å", 0.73], [0.0, -3.0, 2.7, "1 Ga + 3 Sb at 2.69–2.92 Å", 0.65], [-0.5, 0.2, 2.6, "2 Ga + 2 Sb at 2.73–2.85 Å", 0.64], [-0.1, -3.0, 2.6, "1 Ga + 3 Sb at 2.72–2.88 Å", 0.57], [-0.9, 0.1, 2.7, "2 Ga + 2 Sb at 2.63–2.89 Å", 0.45], [0.7, 0.2, 2.6, "2 Ga + 2 Sb at 2.63–2.88 Å", 0.37], [3.8, -3.2, -2.5, "1 Ga + 3 Sb at 2.62–2.88 Å", 0.35], [0.0, -3.4, 5.1, "1 Ga + 3 Sb at 2.64–2.92 Å", 0.21], [6.4, 0.1, 4.7, "1 Ga + 3 Sb at 2.76–2.88 Å", 0.2]]}, "structures_in_r²SCAN": {"about": "Of the main states. Atoms are given in Å from the guest, with z along the line, and at the core y normal to {111}. The crystal's nearest neighbours are 2.66 Å apart. A Löwdin charge depends on its basis, and suits only a comparison of the two places.", "clean_core": {"period_ang": 8.67, "in_8.67_ang_of_line": {"rings_of_3_4_5_or_7_atoms": {"5": 4, "7": 8}, "atoms_without_their_four_usual_neighbours": {"Ga bonded to 1 Ga and 3 Sb": 4}}, "shortest_and_longest_bonds_ang": {"Ga–Sb": [2.61, 2.79], "Ga–Ga": [2.49, 2.5]}, "least_and_greatest_bond_angle_deg": [91, 135]}, "at_the_core": {"ang_from_the_core's_middle": 2.5, "side": "level with its middle", "clean_site's_Voronoi_volume_percent_over_the_crystal's": 2.7, "clean_site's_neighbours": {"Ga": 4}, "nearest_atoms": "3 Sb + 2 Ga at 2.87–3.05 Å", "ang_off_its_site": 3.47, "host_atoms_that_moved_over_0.3_bonds": 2, "Lowdin_charge_e": 0.06, "moment_added_to_the_cell_muB": 0.0, "shape": "The guest has left its site and is bonded to Sb, as when it changes places with a neighbour. The clean site is the one that it has left.", "atoms": ["In 0.00 0.00 0.00", "Sb 1.00 2.69 -0.06", "Sb 1.72 -0.94 -2.12", "Sb 1.77 -0.94 2.10", "Ga -2.81 -0.96 -0.65", "Ga -2.60 0.15 1.60", "Ga -0.13 3.61 2.11", "Ga -2.53 -3.36 -0.10", "Ga -0.12 3.56 -2.27", "Sb -2.61 2.77 2.06", "Ga -3.25 0.11 -2.90", "Ga 0.68 -0.07 4.32", "Sb -2.59 2.66 -2.31", "Ga 1.44 -3.59 2.13", "Ga 1.44 -3.59 -2.20", "Sb -1.85 -0.91 3.96", "Ga 0.77 -0.09 -4.40"]}, "in_the_perfect_crystal": {"nearest_atoms": "1 Ga + 3 Sb at 2.57–2.83 Å", "ang_off_its_site": 2.38, "host_atoms_that_moved_over_0.3_bonds": 1, "Lowdin_charge_e": 0.01, "moment_added_to_the_cell_muB": 0.0, "charge_correction_eV": 0.15, "shape": "The guest has left its site and is bonded to Sb, as when it changes places with a neighbour.", "atoms": ["In 0.00 0.00 0.00", "Ga -2.42 -0.85 0.00", "Sb 1.55 -0.81 -2.22", "Sb 1.55 -0.81 2.22", "Sb 0.27 2.82 0.00", "Ga -2.27 -3.26 0.00", "Ga -3.43 0.01 -2.01", "Ga -3.43 0.01 2.01", "Ga 0.25 0.06 -4.34", "Ga 0.25 0.06 4.34", "Ga -1.02 3.64 -2.15", "Ga 1.50 -3.45 -2.19", "Ga -1.02 3.64 2.16", "Ga 1.50 -3.45 2.19", "Ga 2.76 3.66 0.00", "Ga 4.03 0.08 -2.19", "Ga 4.02 0.08 2.19"]}}, "notes_on_the_results": {"doubts": ["Our DFT code warned of gap_may_close in HSE06 and the dielectric-dependent r²SCAN hybrid."]}, "run_times": ["r²SCAN relaxation of the host alone in the dipole's cell, with a search for lower electronic states, in our DFT code (576 atoms): 64 s on one H100.", "a search of a defect's sites and shapes, with the learned potential PET-MAD, 2 runs (576 atoms): 138 to 166 s each on 16 vCPUs (AMD EPYC, Intel Xeon).", "r²SCAN relaxation of the defect in the dipole's cell, with a search for lower electronic states, in our DFT code, 52 runs (576 atoms): 61 to 288 s each on one H100.", "relaxations with a learned potential, and not DFT, 10 runs (576 atoms): 2 to 8 s each on one shared H100.", "r²SCAN relaxation of the host after the guest has left, in the dipole's cell, with a search for lower electronic states, in our DFT code, 5 runs (576 atoms): 64 to 78 s each on one H100.", "HSE06 single point of the defect in the dipole's cell, with a search for lower electronic states, in our DFT code, 4 runs (576 atoms): 130 to 293 s each on one H100.", "HSE06 single point of the host alone in the dipole's cell, with a search for lower electronic states, in our DFT code (576 atoms): 132 s on one H100.", "r²SCAN relaxation of carriers that the clean core traps, in the dipole's cell, with a search for lower electronic states, in our DFT code, 2 runs (576 atoms): 65 to 146 s each on one H100.", "HSE06 single point of carriers that the clean core traps, in the dipole's cell, with a search for lower electronic states, in our DFT code (576 atoms): 147 s on one H100.", "dielectric-dependent r²SCAN hybrid single point of the defect in the dipole's cell, with a search for lower electronic states, in our DFT code (576 atoms): 175 s on one H100.", "dielectric-dependent r²SCAN hybrid single point of the host alone in the dipole's cell, with a search for lower electronic states, in our DFT code (576 atoms): 180 s on one H100.", "r²SCAN relaxation of the host alone in the perfect supercell, with a search for lower electronic states, in our DFT code (576 atoms): 57 s on one H100.", "r²SCAN relaxation of the defect in the perfect supercell, with a search for lower electronic states, in our DFT code, 13 runs (576 atoms): 61 to 176 s each on one H100.", "HSE06 single point of the defect in the perfect supercell, with a search for lower electronic states, in our DFT code, 4 runs (576 atoms): 144 to 446 s each on one H100.", "HSE06 single point of the host alone in the perfect supercell, with a search for lower electronic states, in our DFT code (576 atoms): 136 s on one H100.", "dielectric-dependent r²SCAN hybrid single point of the defect in the perfect supercell, with a search for lower electronic states, in our DFT code (576 atoms): 173 s on one H100.", "dielectric-dependent r²SCAN hybrid single point of the host alone in the perfect supercell, with a search for lower electronic states, in our DFT code (576 atoms): 161 s on one H100."]}